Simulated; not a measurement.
{"formula": "Be2SiO4", "space_group": "R-3", "property": "relaxed structure and formation energy", "method": {"name": "r²SCAN", "program": "dft", "known_error": "On oxides and halides in our tests, it missed measured formation enthalpies by 0.07 eV per atom and volumes by 1% on average. Its competing phases and elements may have used any of our builds. Put on one zero, their energies agreed within 0.13 meV per atom in nine of ten, but about one magnetic run in fifty ended in another state."}, "notes": ["A learned potential took the relaxation's first steps, and DFT finished it. No distortion of lower symmetry was looked for, except any that an order of spins or orbitals brings, so the crystal may be unstable against one.", "The hull is built from a list of measured and predicted phases of these elements, in the same method. Most of those were relaxed by a learned potential and then loosely by DFT, which in a few left the potential's cell as it was.", "A label such as Be1 counts that element's sites, in the structure's order.", "The formation energy is relative to hcp Be, diamond Si and O₂ molecules.", "Our list of phases has no other structure of this formula, so none was compared.", "The gap in r²SCAN is typically 20 to 30% too narrow, by our tests."], "structure": {"cell": {"a": 12.465, "c": 8.241}, "sites": [["Be", "18f", 0.0156, 0.21, 0.4156], ["Be", "18f", 0.0174, 0.2117, 0.0844], ["Si", "18f", 0.0159, 0.2115, 0.7499], ["O", "18f", 0, 0.6671, 0.5834], ["O", "18f", 0.0868, 0.2089, 0.5847], ["O", "18f", 0.0881, 0.2095, 0.2498], ["O", "18f", 0.0877, 0.2098, 0.9152]], "relaxed_in": "r²SCAN", "before_relaxation": {"source": "a measured one from the Crystallography Open Database", "space_group": "R-3", "cell": {"a": 12.472, "c": 8.251}, "sites": [["Be", "18f", 0.0159, 0.2102, 0.4156], ["Be", "18f", 0.0178, 0.2119, 0.0846], ["Si", "18f", 0.016, 0.2116, 0.7499], ["O", "18f", 0.0001, 0.6672, 0.5834], ["O", "18f", 0.0866, 0.2089, 0.5849], ["O", "18f", 0.0885, 0.2097, 0.2497], ["O", "18f", 0.0878, 0.2101, 0.915]]}}, "values": {"formation_energy_eV_per_atom": -3.012, "energy_above_hull_meV_per_atom": 0, "cohesive_energy_eV_per_atom": 6.39, "band_gap_eV": 6.7, "gap_is_direct": false, "least_direct_gap_eV": 6.74, "density_g_per_cm3": 2.97, "volume_Å3_per_atom": 8.8, "magnetic_order": "none", "dimensions_of_bonding": 3, "is_polar": false, "nearest_neighbours_Å": {"Be–O": 1.63, "Si–O": 1.63}, "neighbours": {"Be1 and Be2": "4 O at 1.63 to 1.66 Å [BeO₄ tetrahedron, angles 108 to 114°]", "Si": "4 O (3 at 1.63 and 1 at 1.64 Å) [SiO₄ tetrahedron]", "O1, O2, O3 and O4": "1 Si at 1.63 to 1.64 Å and 2 Be at 1.63 to 1.66 Å"}, "shortest_distances_of_other_pairs_Å": {"Be–Be": 2.73, "Be–Si": 2.76, "Si–Si": 3.72}, "lowest_mixture_of_other_formulas": [{"formula": "BeO", "space_group": "P6_3mc", "share_of_atoms": 0.571, "formation_energy_eV_per_atom": -2.978, "structure_is_from": "the Materials Project"}, {"formula": "SiO2", "space_group": "P3_221", "share_of_atoms": 0.429, "formation_energy_eV_per_atom": -3.021, "structure_is_from": "the Materials Project"}], "energy_above_that_mixture_meV_per_atom": -15}, "measured": ["Measured at an unlisted temperature: a = 12.472 Å and c = 8.251 Å (Downs and Gibbs, American Mineralogist 72, 769, 1987; COD 9001088). The relaxed volume is 0.2% smaller. In the measured cell, the relaxed fractional coordinates put every atom within 0.01 Å of its measured place.", "The measured bulk modulus is 212.8 GPa (quoted by Singh et al., ChemPhysChem, 2024).", "The measured isotropic shear modulus is 98.9 GPa (quoted by Singh et al., ChemPhysChem, 2024).", "The measured longitudinal speed of sound is 10.79 km/s (quoted by Singh et al., ChemPhysChem, 2024).", "The measured Debye temperature is 939 K, from the low-temperature heat capacity (assessed by Robie, USGS Open-File Report 88-663, 1988).", "The measured heat capacity is 13.66 J/(K·mol of atoms), at 298 K (assessed by Robie and Hemingway, U.S. Geological Survey Bulletin 2131, 1995).", "The measured standard entropy is 9.05 J/(K·mol of atoms), at 298.15 K, by low-temperature adiabatic calorimetry (Hemingway et al., American Mineralogist, 1986).", "The measured refractive index is 1.669, for light polarised along c, by grain immersion in white light, on grains of a natural crystal (Swanson et al., NBS Circular 539, 1959).", "The measured refractive index is 1.653, for light polarised in the basal plane, by grain immersion in white light, on grains of a natural crystal (Swanson et al., NBS Circular 539, 1959).", "The measured elastic constants are C₁₁ = 341.9 GPa, C₁₂ = 148 GPa, C₁₃ = 136 GPa, C₃₃ = 391 GPa and C₄₄ = 91.4 GPa, at room temperature (quoted by Singh et al., ChemPhysChem, 2024).", "Measured: band gap 8.5 eV (single crystal, 300 K, estimate from VUV reflection and luminescence excitation spectra).", "Measured: density 2.98 g/cm³ (phenacite).", "Measured: density 2.96 g/cm³ (phenacite, from X-ray cell).", "Measured: density 3 g/cm³ (phenazite, 298 K).", "Measured: formation enthalpy -2146 kJ/mol (trigonal, 298 K).", "Measured: formation enthalpy -2143.1 kJ/mol (phenakite, 298 K).", "Measured: formation enthalpy -2143 kJ/mol, or -3.1723 eV/atom (phenacite, 298 K).", "Measured: volume 8.82 Å³/atom (diffraction).", "Measured: volume 8.75 Å³/atom (298 K, diffraction).", "Measured: volume 8.85 Å³/atom (diffraction)."], "notes_on_the_results": {"notes": ["Through its 4 O, each Be shares corners with 4 Be (Be–O–Be 113 to 122°) and 4 Si. Through its 4 O, Si shares corners with 8 Be.", "The relaxed crystal is itself among the listed phases, one from the Materials Project, and the Materials Project or the COD lists a sample in its space group.", "No moments survive from a start with parallel spins.", "The band gap is indirect, from a point near k = (0, 0, 0.39) to Γ. At their nearest, the two edges' k-points lie 0.30 Å⁻¹ apart. The least direct gap lies at Γ. Here k is in the reciprocal axes of the conventional cell."]}, "run_times": {"relaxation_and_ground_state": ["The learned potential PET-MAD, first guess at the structure, which DFT may not use (42 atoms): 22 s on 4 vCPUs (AMD EPYC).", "r²SCAN single point, 2 runs (42 atoms): 6 s (5×5×5 k-mesh) and 7 s (3×3×3 k-mesh, spin-polarised) on 16 vCPUs (AMD EPYC).", "r²SCAN relaxation (42 atoms, 3×3×3 k-mesh, 4 steps): 7 s on 16 vCPUs (Intel Xeon).", "r²SCAN single point with band energies, 3 runs (42 atoms, 3×3×3 k-mesh): from 6 s (bands at 10 k-points) to 8 s (bands at 51 k-points) on 16 vCPUs, summing to 21 s.", "Together these used 12 vCPU-minutes."]}}